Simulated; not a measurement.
{"formula": "ScMgIr2", "space_group": "Fm-3m", "property": "orbital make-up of the electronic states", "method": {"name": "r²SCAN, with Löwdin's projections of the states", "program": "our DFT code", "known_error": "In our tests on 61 crystals, our DFT code and VASP agreed within 0.05 eV on a centre and 1 point on a share nine times in ten, but another choice of orbitals often changes a share by 10 to 60% of itself, and typically moves a centre by 0.1 eV, or by 0.3 for an early metal's d and 0.7 for a metal's p."}, "notes": ["Our DFT code projects the states on free atoms' orbitals, made orthogonal by Löwdin's method, and our own script averages over energy, so counts and shares are approximate.", "A shell's centre is the mean energy of the middle 80% of its filled states, over all its element's atoms, and its marks are the means around their 10% and 90% points. Its count includes its share of the bonds, so a formally empty shell has one too.", "Energies are from the Fermi level, and states are counted down to −12 eV, or −17 for Sc 3d. A shell may have gaps between its marks, so its centre is a mean and needn't be a level. Weight in a distant band can pull a mark far out, and the centre too.", "Densities of states are of both spins, and are converged to about 5%, except beside narrow peaks and in dips. Those at the Fermi level are averaged over about 0.1 eV, so beside a steep edge they take in its tail.", "The rest of the states lies in shells that aren't named, such as most elements' outer s, or in no orbital, as between the atoms. Most metals' empty p shells aren't projected on, so their neighbours' counts and shares take in part of that weight.", "The d shell of Sc is wide enough to take in part of the neighbours' states, so its weight in the filled states and at the Fermi level can be too high.", "These states are calculated without spin–orbit coupling, which would split Ir 5d."], "values": {"filled_shells": {"Sc 3d": {"electrons_per_atom": 1.9, "centre_eV": -2.59, "lower_mark_eV": -4.5, "upper_mark_eV": -0.7}, "Ir 5d": {"electrons_per_atom": 8.3, "centre_eV": -2.32, "lower_mark_eV": -4.0, "upper_mark_eV": -0.9}}, "states_at_the_fermi_level_per_eV_per_atom": 0.4, "mean_states_per_eV_per_atom_in_ranges_from_the_fermi_level": {"−1.5 to 0 eV": 0.94, "−0.3 to 0 eV": 0.45, "0 to 0.3 eV": 0.38, "0 to 1.5 eV": 0.24}, "shares_at_the_fermi_level_percent": {"Ir 5d": 41, "Sc 3d": 20, "the rest": 38}, "states_at_the_fermi_level_per_eV_per_atom_of_its_element": {"Sc 3d": 0.33, "Ir 5d": 0.33}}, "structure": {"cell": {"a": 6.304}, "sites": [["Sc", "4a", 0, 0, 0], ["Mg", "4b", 0.5, 0.5, 0.5], ["Ir", "8c", 0.25, 0.25, 0.25]], "relaxed_in": "r²SCAN", "starting_structure": "a calculated one from the Open Quantum Materials Database"}, "ground_state": {"method": "r²SCAN", "program": "our DFT code", "energy_above_hull_meV_per_atom": 10, "magnetic_order": "none"}, "notes_on_the_results": {"notes": ["Within 1.5 eV of the Fermi level the density of states, per eV and atom and averaged over about 0.1 eV, is highest (1.81) at the lower end of that range. Within 1.5 eV of the Fermi level it is lowest (0.045) at +1.00 eV."]}, "run_times": {"this_property": ["Our DFT code, r²SCAN single point with density of states (4 atoms, 10×10×10 k-mesh, 18×18×18 k-mesh for the density of states): 11 s on 4 vCPUs (AMD EPYC)."]}}